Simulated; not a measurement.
{"formula": "C3H6BiN9O", "space_group": "P2_1/c", "property": "band gap", "method": {"name": "HSE06, without phonons or spin–orbit coupling, but for the values that name the coupling", "program": "dft", "known_error": "In our tests on 56 compounds of Tl, Pb or Bi, HSE06 without spin–orbit coupling missed the measured gap by 0.5 eV on average, and was usually too wide."}, "notes": ["HSE06's band edges were sought on its k-mesh, at points where the ground state's bands lie at or near their edges, and where its own levels pointed to a narrower gap. So a place that symmetry doesn't fix is usually taken from those bands, and is only rough.", "The change that spin–orbit coupling makes to the gap is from HSE06 made self-consistent with it.", "HSE06's band edges weren't searched for again with the coupling, so its gap with that may really be narrower.", "In our tests on 16 gaps under 4 eV, HSE06 with the coupling was 0.2 eV narrower than measured on average, and it can be 1 eV narrower in an ionic crystal.", "Coordinates of k are in the reciprocal axes of the conventional cell.", "The remaining notes are on the crystal's structure and ground state.", "r²SCAN makes azides too stable beside N₂. So an azide can seem stable though the real one would release energy by giving off N₂."], "caution": "The crystal's structure or ground state is in some doubt; see the notes after the results.", "structure": {"cell": {"a": 12.708, "b": 11.31, "c": 6.216, "beta": 90.63}, "sites": [["Bi", "4e", 0.1068, 0.1299, 0.3677], ["C", "4e", 0.3448, 0.5466, 0.8868], ["C", "4e", 0.3808, 0.5428, 0.66], ["C", "4e", 0.3943, 0.6349, 0.0354], ["O", "4e", 0.2768, 0.0204, 0.4548], ["N", "4e", 0.0019, 0.2319, 0.068], ["N", "4e", 0.0615, 0.5068, 0.181], ["N", "4e", 0.088, 0.7425, 0.8874], ["N", "4e", 0.1065, 0.4982, 0.3493], ["N", "4e", 0.1516, 0.0083, 0.0111], ["N", "4e", 0.1728, 0.7217, 0.8422], ["N", "4e", 0.209, 0.2295, 0.6627], ["N", "4e", 0.2981, 0.2098, 0.7219], ["N", "4e", 0.3824, 0.1922, 0.779], ["H", "4e", 0.3319, 0.6069, 0.572], ["H", "4e", 0.3394, 0.6588, 0.1615], ["H", "4e", 0.3673, 0.0436, 0.0875], ["H", "4e", 0.4224, 0.7123, 0.9489], ["H", "4e", 0.4624, 0.5713, 0.6469], ["H", "4e", 0.464, 0.5941, 0.1096]], "relaxed_in": "r²SCAN+rVV10", "starting_structure": "a measured one from the Crystallography Open Database"}, "values": {"band_gap_eV": 3.63, "gap_type": "indirect", "valence_top_at": "Γ", "conduction_bottom_at": "near k = (0.17, 0.01, −0.36)", "least_direct_gap_eV": 3.75, "least_direct_gap_at": "near k = (0.11, 0, −0.25)", "band_gap_with_spin_orbit_eV": 3.02, "least_direct_gap_with_spin_orbit_eV": 3.11}, "ground_state": {"method": "r²SCAN+rVV10", "program": "dft", "energy_above_hull_meV_per_atom": 388, "band_gap_eV": 3.0, "band_gap_with_spin_orbit_eV": 2.46, "magnetic_order": "none"}, "notes_on_the_results": {"notes": ["The remaining notes are on the crystal's structure and ground state.", "The ground state's band edges weren't searched for again with spin–orbit coupling, so its gap with that may be too wide."]}, "run_times": {"this_property": ["HSE06 single point with band energies (80 atoms, 6 k-points, bands at 8 k-points): 49 s on 32 vCPUs (AMD EPYC).", "HSE06 single point with band energies (80 atoms, 4 k-points, bands at 2 k-points): 48 s on 16 vCPUs (AMD EPYC).", "HSE06+SOC single point with band energies (80 atoms, 4 k-points, bands at 2 k-points): 3.5 min on 32 vCPUs (AMD EPYC).", "Together these used 2.5 vCPU-hours."]}}